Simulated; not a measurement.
{"formula": "Sc2Ti2O7", "space_group": "C2/m", "property": "surface energy and band edges", "of": {"face": "(1 1 1)", "termination": "O, with O at 0.31 Å and Sc at 0.50 Å beneath it as cut"}, "method": {"name": "r²SCAN on a slab, with HSE06 for the band edges that are marked so", "program": "dft", "known_error": "In our tests on ten faces, ionisation energies were on average 0.4 eV off in HSE06 and 0.8 in r²SCAN, and up to 1.1 and 1.7 too low (MgO), and seven faces' affinities 0.3 and 0.4 eV off on average, and up to 0.9 and 1.2; the surface energy is untested."}, "notes": ["The band edges are the crystal's own, and leave out the face's states in the gap.", "The cut breaks 4.7 Sc–O (2.05 Å) and 4.7 Ti–O (1.90 Å) bonds per nm², for the two new faces together.", "The slab is bare and stoichiometric. A learned potential (PET-OMat) chose its cut and starting positions, from which r²SCAN relaxed it, with its middle held. A reconstruction may have been missed.", "The remaining notes are on the crystal's structure and ground state.", "In a wide-gap oxide of Ti, V, Nb, Ta, Mo or W, the gap in r²SCAN is typically 0 to 15% below the measured edge of absorption, by our tests."], "values": {"surface_energy_J_per_m2": 1.03, "ionisation_energy_eV": 7.08, "electron_affinity_eV": 2.89, "ionisation_energy_hse06_eV": 7.8, "electron_affinity_hse06_eV": 2.37, "gap_at_face_eV": 4.04, "filled_surface_states_above_valence_top_eV": 0.15, "tensile_surface_stress_averaged_over_directions_N_per_m": 0.6, "outer_atoms_move_out_from_slab_middle_A": {"O": -0.07}}, "structure": {"cell": {"a": 6.364, "b": 8.892, "c": 5.171, "beta": 100.38}, "sites": [["Sc", "4g", 0, 0.3126, 0], ["Ti", "4i", 0.2542, 0, 0.395], ["O", "2c", 0, 0, 0.5], ["O", "4i", 0.4318, 0, 0.7315], ["O", "8j", 0.2288, 0.1724, 0.1996]], "relaxed_in": "r²SCAN", "starting_structure": "a calculated one from the Materials Project", "slab": {"atoms": 66, "thickness_A": 20.2, "surface_cell": {"a": 5.47, "b": 7.91, "gamma": 81.1}}}, "ground_state": {"method": "r²SCAN", "program": "dft", "energy_above_hull_meV_per_atom": 10, "magnetic_order": "none"}, "run_times": {"this_property": ["The learned potential PET-OMat, first guess at the structure, which DFT may not use (11 atoms): 10 s on 4 vCPUs (AMD EPYC).", "The learned potential PET-OMat, screening and relaxations of candidate slabs, 3 runs (at most 128 atoms): from 48 s (1 face) to 9.6 min (14 faces) on 16 vCPUs, summing to 11 min.", "r²SCAN relaxation in a fixed cell, 6 runs (cell with vacuum): from 10 s (22 atoms, 12 k-points, 5 steps) to 24 s (66 atoms, 9 k-points, 6 steps) on 16 vCPUs (AMD EPYC), summing to 1.7 min.", "r²SCAN single point, 5 runs (cell with vacuum): from 9 s (44 atoms, 6 k-points) to 24 s (66 atoms, 12 k-points) on 16 vCPUs (AMD EPYC), summing to 76 s.", "r²SCAN single point, 7 runs: from 8 s (11 atoms, 96 k-points) to 26 s (33 atoms, 16 k-points, cell with vacuum) on 4 vCPUs (AMD EPYC), summing to 95 s.", "r²SCAN single point with band energies, 3 runs (cell with vacuum): from 22 s (33 atoms, 16 k-points, bands at 38 k-points) to 44 s (55 atoms, 16 k-points, bands at 29 k-points) on 16 vCPUs (AMD EPYC), summing to 1.8 min.", "r²SCAN single point with band energies, 2 runs (11 atoms, bands at 1 k-point): 5 s (36 k-points) and 6 s (48 k-points) on 4 vCPUs (AMD EPYC).", "HSE06 single point with band energies (11 atoms, 36 k-points, bands at 7 k-points): 9 s on 16 vCPUs (AMD EPYC).", "HSE06 single point, 3 runs (cell with vacuum): from 2.5 min (22 atoms, 9 k-points) to 8.3 min (44 atoms, 6 k-points) on 16 vCPUs (AMD EPYC), summing to 14 min.", "Together these used 8.2 vCPU-hours.", "These runs were for 3 cuts of its faces together."]}}